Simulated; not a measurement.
{"formula": "NaTlOsBr6", "space_group": "P-31c", "property": "relaxed structure and formation energy", "method": {"name": "r²SCAN+rVV10", "program": "our DFT code"}, "notes": ["A learned potential took the relaxation's first steps, and DFT finished it. No distortion of lower symmetry was looked for, except any that an order of spins or orbitals brings, so the crystal may be unstable against one.", "The values with spin–orbit coupling rest on a further run, with no atom moved and the spins started along c. All the others leave it out. In our tests on six compounds, our DFT code and VASP differed by 0.01 eV per atom on average in the coupling's effect on the formation energy.", "The hull is built from a list of measured and predicted phases of these elements, in the same method. Most of those were relaxed by a learned potential and then loosely by DFT, which in a few left the potential's cell as it was.", "In our tests the cohesive energies of 22 transition metals missed by 0.4 eV per atom on average, and a compound carries its elements' errors in proportion.", "Without spin–orbit coupling, which lowers free atoms of Tl, Pb, Bi and Po, the cohesive energy is too high.", "The formation energy is relative to bcc Na, hcp Tl, hcp Os and solid Br₂.", "Our list of phases has no other structure of this formula, so none was compared.", "Without a U, the gap in r²SCAN+rVV10 of a compound with moments on an open d shell can be several times too narrow.", "With spin–orbit coupling a gap in r²SCAN+rVV10 is usually too narrow, so it needn't be nearer the real one than the gap without.", "The magnetic orders were compared without spin–orbit coupling, which is strong on Os, and can change which is lowest.", "r²SCAN+rVV10 can choose the wrong magnetic order, or give one to a crystal that really has none."], "values": {"formation_energy_eV_per_atom": -0.685, "energy_above_hull_meV_per_atom": 75, "cohesive_energy_eV_per_atom": 3.02, "band_gap_eV": 0.4, "gap_is_direct": false, "least_direct_gap_eV": 0.44, "density_g_per_cm3": 5.24, "volume_Å3_per_atom": 31.61, "magnetic_order": "antiferromagnetic", "kind_of_order_is_decided_in_this_method": true, "net_moment_μB_per_formula_unit": 0.0, "formation_energy_with_spin_orbit_eV_per_atom": -0.673, "band_gap_with_spin_orbit_eV": 0.0, "dimensions_of_bonding": 3, "is_polar": false, "nearest_neighbours_Å": {"Os–Br": 2.49, "Na–Br": 2.9, "Tl–Br": 3.2}, "neighbours": {"Na": "6 Br at 2.90 Å [NaBr₆ octahedron, angles 73 to 97°]", "Tl": "6 Br at 3.20 Å [TlBr₆ octahedron, angles 86 to 94°]", "Os": "6 Br at 2.49 Å [OsBr₆ octahedron, angles 88 to 95°]", "Br": "1 Os at 2.49 Å, 1 Na at 2.90 Å and 1 Tl at 3.20 Å"}, "lowest_mixture_of_other_formulas": [{"formula": "Tl2OsBr6", "space_group": "P4/mnc", "share_of_atoms": 0.5, "formation_energy_eV_per_atom": -0.6, "structure_is_from": "OQMD"}, {"formula": "OsBr4", "space_group": "Cmmm", "share_of_atoms": 0.278, "formation_energy_eV_per_atom": -0.218, "structure_is_by_analogy": true}, {"formula": "NaBr", "space_group": "Fm-3m", "share_of_atoms": 0.222, "formation_energy_eV_per_atom": -1.8, "structure_is_from": "the Materials Project"}], "energy_above_that_mixture_meV_per_atom": 75}, "structure": {"cell": {"a": 7.168, "c": 12.789}, "sites": [["Na", "2c", "1/3", "2/3", 0.25], ["Tl", "2b", 0, 0, 0], ["Os", "2d", "2/3", "1/3", 0.25], ["Br", "12i", 0.043, 0.3949, 0.6352]], "relaxed_in": "r²SCAN+rVV10", "before_relaxation": {"source": "a calculated one from the Alexandria database", "space_group": "P-31c", "cell": {"a": 7.332, "c": 13.345}, "sites": [["Na", "2c", "1/3", "2/3", 0.25], ["Tl", "2b", 0, 0, 0], ["Os", "2d", "2/3", "1/3", 0.25], ["Br", "12i", 0.0486, 0.3951, 0.6406]]}}, "notes_on_the_results": {"notes": ["Through its 6 Br, Na shares edges with 3 Os, and corners with 6 Tl. Through its 6 Br, Tl shares corners with 6 Na and 6 Os. Through its 6 Br, Os shares edges with 3 Na, and corners with 6 Tl.", "The band gap is indirect, from a point near k = (0.67, −0.33, 0.14) to A. The least direct gap lies at a point near k = (0.67, −0.33, 0.14). Here k is in the reciprocal axes of the conventional cell.", "With spin–orbit coupling any gap is at most 0.03 eV."], "on_the_method": {"known_error": "On compounds with a large volume per atom in our tests, it missed measured formation enthalpies by 0.06 eV per atom and volumes by 1.7% on average. Its competing phases and elements may have used any of our builds. Put on one zero, their energies agreed within 0.13 meV per atom in nine of ten, but about one magnetic run in fifty ended in another state."}}, "run_times": {"relaxation_and_ground_state": ["The learned potential PET-MAD, first guess at the structure, which DFT may not use (18 atoms): 10 s on 4 vCPUs (Intel Xeon).", "Our DFT code, r²SCAN+rVV10 single point, 4 runs (18 atoms, 32 k-points): from 14 s (light settings) to 38 s (spin-polarised) on 4 vCPUs (Intel Xeon), summing to 1.8 min.", "Our DFT code, r²SCAN+rVV10 single point, 5 runs (spin-polarised): from 10 s to 44 s (both of those: 36 atoms, 16 k-points, light settings) on 16 vCPUs (Intel Xeon), summing to 2.5 min.", "Our DFT code, r²SCAN+rVV10 relaxation, 3 runs (18 atoms, spin-polarised): from 11 s (75 k-points, 2 steps) to 42 s (48 k-points, 6 steps) on 16 vCPUs (Intel Xeon), summing to 76 s.", "Our DFT code, r²SCAN+rVV10 single point with band energies, 4 runs (18 atoms, spin-polarised): from 29 s (32 k-points, bands at 12 k-points) to 43 s (75 k-points, bands at 23 k-points) on 16 vCPUs (Intel Xeon), summing to 2.4 min.", "Our DFT code, r²SCAN+rVV10+SOC single point with band energies, 2 runs (18 atoms, 32 k-points): 36 s (bands at 12 k-points) and 48 s (with a search for the band edges over many further k-points) on 16 vCPUs (Intel Xeon).", "Together these used 2.2 vCPU-hours."]}}